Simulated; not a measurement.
{"material": "amorphous SiO₂/largely crystalline HfO₂ with an oxide layer of 75% Ce and 25% Eu", "family": "dipole layers between amorphous silica and largely crystalline hafnia", "design": {"dopant": "Eu", "codopant": "Ce", "share": 75}, "added_cations_1e14_per_cm2": {"Ce": 5.44, "Eu": 1.81}, "method": "Learned potentials made this structure. NEP89 quenched the two films, and PET-MAD relaxed them, and then, with every mass set to 25 u, melted the middle of the stack at 5000 K, held it at 3200 K for 4.5 ps, cooled it to 1400 K in 9 ps and then to 100 K, and relaxed it. r²SCAN in VASP at 420 eV (PAW, Γ point, dipole correction) then relaxed it for up to 12 steps, towards 0.12 eV/Å. Atoms tagged 0 stayed where the potentials put them, and those tagged 2 moved as one body. A threshold shift is the vacuum step of a blank, which is the same stack with a layer of HfO₂, less this stack's. The learned potential is poor for open 4f shells, so it melted Y in place of Eu, and only the DFT relaxation tells the two apart. There Eu is trivalent, with its 4f electrons held in the core, so their levels are left out of the gap. Our DFT code has no PAW file of Eu, Gd or Yb with 4f in the core, so VASP calculated these cells. The undoped ones are our DFT code's.", "check_against_measurements": "This method missed its check: for six elements, differences between mean shifts were 0.32 V off, where 0.25 was allowed and predicting no change gives 0.44. That supports a large change's direction, and not its size. The other quantities are unchecked. No measured shift was compared for Ce. No measured shift was compared for Eu.", "limits": "There is no silicon channel, gate metal or fixed charge, and the layer was put at the interface by hand. The potentials have no explicit long-range electrostatics. PET-MAD's energies favour large dipoles more than r²SCAN's do, so it probably exaggerates differences between layers. The slab's free faces can set its gap. The melt's height is fixed by an assumed volume for each oxide, which the added thickness mostly repeats.", "note": "This is one small glass. Its step scatters from glass to glass by 0.6 to 1.2 V, depending on the layer, so only the mean of many is a prediction. A state's shares are of its weight inside VASP's PAW spheres, and another division would give other shares.", "zero_of_the_shifts": "The blank only adds HfO₂ to HfO₂, which should shift nothing, yet its vacuum step lies 0.26 ± 0.05 V from that of the stack with no layer, for an unknown cause. So the zero of these shifts is unsure by about that much, and those from the blank were mostly more negative than the measured ones.", "threshold_shift_of_all_cells_V": {"mean": -0.483, "standard_error": 0.062, "cells": 123, "mean_from_the_stack_with_no_layer": -0.203}, "r2SCAN": {"vacuum_step_hafnia_less_silica_eV": -1.433, "slab_gap_eV": 0.851, "highest_filled_state_shares": {"O": 0.94, "Si": 0.0, "Hf": 0.06, "Eu": 0.0, "Ce": 0.0}, "lowest_empty_state_shares": {"O": 0.01, "Si": 0.0, "Hf": 0.0, "Eu": 0.0, "Ce": 0.98}, "threshold_shift_V": 0.288, "largest_force_left_eV_per_angstrom": 0.236, "dopants": {"Ce": {"effective_coordination_number": 4.61, "oxygen_bond_angstrom": 2.238, "share_of_its_oxygens_on_Si": 0.3, "share_of_its_oxygens_on_Hf": 0.85}, "Eu": {"effective_coordination_number": 3.99, "oxygen_bond_angstrom": 2.209, "share_of_its_oxygens_on_Si": 0.75, "share_of_its_oxygens_on_Hf": 0.12}}, "Si_O_Si_bridges": 39, "oxygens_on_one_Si": 18, "O_O_bonds": 0}, "structure_from_the_learned_potentials": {"cell_angstrom": [10.5, 10.5, 29.0], "elements": "O O O O O O O O O Si O O Si Si O Si Si Si O O O O O O O Si O O O O O Si O O O O O O O O O O Si Si Si O Si O O O Si O O O Si Si O O Si Si Si O Si O Si Si O O Si O Si Si O Hf O O Hf Hf Hf O O Hf Hf O O O O Hf O O O O Hf Hf Hf Hf Hf O O O O Hf Hf O O O Hf O Hf O O O Hf Hf O O Hf O O Hf O Hf O O O Hf Hf O O O O O O Hf O O O O O O O O O O O O O O O O O Eu Ce Ce Ce O O O O O O Ce Ce O Ce O Eu", "tags": "01101110110101000101001000100111001000011100110111111101000100000100111121112212122111121122111111222112222212221121222222121221111122122212111111111111111111111111111", "positions_angstrom": [[2.528, 2.356, 7.563], [4.304, 6.339, 9.302], [10.172, 9.913, 10.668], [9.384, 2.866, 5.29], [6.396, 4.176, 11.999], [2.048, 8.231, 15.128], [8.332, 9.78, 12.513], [5.701, 1.542, 7.948], [4.164, 2.291, 10.175], [2.667, 6.878, 9.566], [9.777, 0.232, 5.56], [10.345, 6.084, 14.162], [1.121, 2.605, 8.337], [9.898, 10.028, 12.274], [4.651, 5.591, 5.02], [5.046, 5.304, 8.174], [5.757, 1.38, 6.335], [9.219, 9.301, 9.53], [10.267, 6.33, 7.376], [1.411, 5.898, 17.798], [6.161, 8.542, 7.678], [0.676, 4.146, 8.18], [1.868, 5.844, 10.488], [8.3, 8.687, 6.008], [2.06, 7.514, 8.161], [2.782, 2.344, 5.944], [3.346, 10.47, 11.688], [6.246, 7.569, 5.235], [6.214, 5.723, 7.143], [9.444, 7.714, 9.701], [2.832, 8.198, 10.494], [8.465, 6.581, 10.265], [2.756, 3.814, 5.256], [6.211, 10.37, 5.861], [0.118, 0.978, 12.524], [10.495, 1.789, 7.495], [9.468, 9.701, 8.014], [2.093, 6.323, 5.851], [4.251, 1.66, 5.722], [5.081, 9.348, 9.84], [1.191, 2.102, 9.827], [7.634, 9.615, 9.717], [6.706, 8.83, 6.181], [8.045, 3.649, 5.876], [3.98, 9.179, 11.043], [8.595, 2.677, 12.224], [3.29, 5.213, 5.839], [3.204, 2.684, 16.352], [0.246, 9.078, 13.315], [6.892, 7.143, 9.923], [7.016, 2.692, 11.828], [5.658, 4.063, 8.988], [6.212, 1.649, 12.879], [8.559, 6.317, 11.831], [1.117, 7.121, 6.89], [10.031, 2.433, 12.947], [1.428, 1.684, 5.295], [7.371, 4.934, 5.048], [9.78, 4.975, 8.142], [0.779, 9.216, 14.857], [6.162, 5.963, 5.537], [6.855, 2.518, 5.9], [9.676, 9.382, 6.443], [8.59, 4.231, 7.316], [10.389, 1.69, 5.864], [6.412, 8.659, 9.273], [3.717, 4.89, 7.369], [0.492, 8.458, 6.198], [3.382, 3.813, 15.098], [8.996, 5.247, 9.532], [5.504, 2.447, 9.332], [5.21, 1.808, 14.164], [3.587, 9.124, 23.98], [8.361, 6.0, 13.811], [7.284, 5.48, 20.246], [4.216, 8.002, 19.419], [1.838, 2.723, 23.55], [1.839, 7.972, 23.547], [8.163, 2.846, 15.787], [7.09, 6.683, 23.916], [9.79, 2.302, 14.573], [3.587, 5.308, 22.449], [5.338, 7.971, 23.548], [6.11, 2.25, 15.449], [8.887, 6.183, 18.25], [1.527, 0.16, 15.217], [6.723, 7.972, 19.886], [0.092, 0.058, 22.449], [8.202, 6.89, 15.677], [5.613, 5.971, 17.889], [0.086, 3.874, 23.973], [5.337, 9.438, 22.16], [1.753, 6.463, 19.734], [5.554, 1.954, 19.986], [5.308, 6.394, 19.806], [8.61, 7.335, 19.849], [5.12, 3.081, 17.244], [7.439, 9.929, 15.062], [0.089, 6.684, 23.916], [3.59, 1.434, 23.922], [1.839, 4.187, 22.158], [8.391, 9.495, 16.805], [3.437, 9.622, 15.697], [8.841, 9.442, 22.156], [1.841, 1.461, 21.968], [8.842, 6.713, 21.962], [8.838, 2.721, 23.542], [0.089, 9.125, 23.974], [8.401, 4.237, 18.88], [7.086, 3.872, 23.969], [5.335, 1.459, 21.962], [7.09, 1.432, 23.913], [5.447, 9.494, 18.956], [2.071, 10.135, 19.294], [5.338, 6.71, 21.964], [1.181, 0.934, 17.993], [5.337, 2.722, 23.543], [8.838, 4.19, 22.155], [8.844, 1.462, 21.96], [0.088, 5.307, 22.448], [1.841, 6.709, 21.964], [7.089, 0.056, 22.447], [5.431, 1.21, 18.112], [3.588, 3.875, 23.975], [7.802, 4.285, 14.51], [7.088, 5.307, 22.447], [3.588, 0.057, 22.453], [7.359, 2.736, 19.879], [8.757, 0.986, 17.027], [9.825, 2.892, 19.156], [3.805, 0.219, 20.217], [8.944, 9.05, 18.753], [1.841, 9.436, 22.156], [8.84, 7.974, 23.544], [6.789, 0.163, 20.206], [3.588, 6.682, 23.919], [0.089, 1.433, 23.919], [5.336, 4.189, 22.153], [0.267, 0.128, 20.339], [7.089, 9.123, 23.973], [1.381, 8.324, 19.351], [0.732, 3.415, 12.494], [3.644, 5.52, 12.813], [6.495, 8.88, 17.37], [4.6, 0.338, 14.467], [4.842, 8.307, 15.217], [9.686, 3.908, 16.733], [6.518, 6.896, 13.621], [10.487, 5.781, 20.329], [1.936, 4.416, 14.836], [6.793, 2.145, 10.323], [2.485, 1.89, 11.41], [5.272, 6.006, 11.853], [6.395, 9.338, 13.504], [0.868, 2.16, 16.47], [3.96, 2.835, 13.849], [3.456, 9.802, 17.64], [4.882, 8.333, 12.133], [4.627, 4.641, 15.739], [10.131, 8.815, 15.942], [3.503, 5.569, 20.335], [5.971, 6.71, 16.056], [10.452, 6.17, 16.431], [7.134, 3.678, 17.37], [9.009, 1.019, 19.542], [4.772, 3.55, 19.1], [1.455, 5.46, 12.721]]}, "structure_after_r2SCAN": {"cell_angstrom": [10.5, 10.5, 29.0], "elements": "O O O O O O O O O Si O O Si Si O Si Si Si O O O O O O O Si O O O O O Si O O O O O O O O O O Si Si Si O Si O O O Si O O O Si Si O O Si Si Si O Si O Si Si O O Si O Si Si O Hf O O Hf Hf Hf O O Hf Hf O O O O Hf O O O O Hf Hf Hf Hf Hf O O O O Hf Hf O O O Hf O Hf O O O Hf Hf O O Hf O O Hf O Hf O O O Hf Hf O O O O O O Hf O O O O O O O O O O O O O O O O O Eu Ce Ce Ce O O O O O O Ce Ce O Ce O Eu", "tags": "01101110110101000101001000100111001000011100110111111101000100000100111121112212122111121122111111222112222212221121222222121221111122122212111111111111111111111111111", "positions_angstrom": [[2.528, 2.356, 7.563], [4.37, 6.389, 9.255], [10.241, 10.048, 10.589], [9.384, 2.866, 5.29], [6.459, 4.302, 11.864], [2.329, 8.502, 15.135], [8.601, 9.67, 12.562], [5.701, 1.542, 7.948], [4.319, 2.257, 10.218], [2.752, 6.881, 9.528], [9.777, 0.232, 5.56], [10.616, 6.474, 14.058], [1.121, 2.605, 8.337], [10.103, 10.126, 12.206], [4.651, 5.591, 5.02], [5.046, 5.304, 8.174], [5.757, 1.38, 6.335], [9.237, 9.365, 9.539], [10.267, 6.33, 7.376], [2.034, 6.287, 17.663], [6.161, 8.542, 7.678], [0.676, 4.146, 8.18], [1.924, 5.79, 10.35], [8.3, 8.687, 6.008], [2.06, 7.514, 8.161], [2.782, 2.344, 5.944], [3.316, 10.46, 11.705], [6.246, 7.569, 5.235], [6.214, 5.723, 7.143], [9.487, 7.785, 9.784], [2.965, 8.086, 10.615], [8.475, 6.639, 10.243], [2.756, 3.814, 5.256], [6.211, 10.37, 5.861], [0.159, 1.138, 12.466], [10.495, 1.789, 7.495], [9.468, 9.701, 8.014], [2.093, 6.323, 5.851], [4.251, 1.66, 5.722], [5.058, 9.378, 9.8], [1.216, 2.119, 9.833], [7.641, 9.663, 9.744], [6.706, 8.83, 6.181], [8.045, 3.649, 5.876], [4.035, 9.212, 11.071], [8.726, 2.894, 12.17], [3.29, 5.213, 5.839], [3.521, 3.031, 16.372], [0.649, 9.28, 13.149], [6.913, 7.205, 9.886], [7.165, 2.864, 11.707], [5.677, 4.064, 8.957], [6.376, 1.848, 12.789], [8.461, 6.404, 11.823], [1.117, 7.121, 6.89], [10.169, 2.625, 12.871], [1.428, 1.684, 5.295], [7.371, 4.934, 5.048], [9.78, 4.975, 8.142], [1.12, 9.517, 14.697], [6.162, 5.963, 5.537], [6.855, 2.518, 5.9], [9.676, 9.382, 6.443], [8.59, 4.231, 7.316], [10.389, 1.69, 5.864], [6.415, 8.718, 9.257], [3.717, 4.89, 7.369], [0.492, 8.458, 6.198], [3.638, 4.172, 15.138], [9.006, 5.297, 9.536], [5.603, 2.463, 9.309], [5.421, 2.157, 14.084], [4.263, 9.578, 23.804], [8.621, 6.463, 13.832], [7.973, 5.918, 20.046], [4.851, 8.365, 19.133], [2.514, 3.177, 23.374], [2.515, 8.426, 23.372], [8.397, 3.195, 15.579], [7.766, 7.137, 23.74], [10.011, 2.562, 14.501], [4.263, 5.762, 22.273], [6.014, 8.425, 23.372], [6.388, 2.64, 15.301], [9.56, 6.548, 18.052], [1.833, 0.464, 15.044], [7.363, 8.4, 19.729], [0.768, 0.512, 22.273], [8.434, 7.396, 15.627], [6.252, 6.158, 17.841], [0.762, 4.328, 23.797], [6.013, 9.892, 21.984], [2.429, 6.896, 19.586], [6.22, 2.366, 19.83], [5.979, 6.84, 19.684], [9.256, 7.681, 19.668], [5.481, 3.434, 17.166], [7.731, 10.472, 14.966], [0.765, 7.138, 23.74], [4.266, 1.888, 23.746], [2.515, 4.641, 21.982], [8.775, 9.867, 16.616], [3.678, 10.019, 15.633], [9.517, 9.896, 21.98], [2.517, 1.915, 21.792], [9.518, 7.167, 21.786], [9.514, 3.175, 23.367], [0.765, 9.58, 23.798], [8.947, 4.602, 18.54], [7.762, 4.326, 23.793], [6.011, 1.913, 21.786], [7.766, 1.886, 23.737], [6.052, 9.912, 18.881], [2.665, 10.578, 19.202], [6.014, 7.164, 21.788], [1.6, 1.219, 17.858], [6.013, 3.176, 23.367], [9.514, 4.645, 21.979], [9.52, 1.916, 21.784], [0.764, 5.761, 22.272], [2.517, 7.163, 21.789], [7.765, 0.51, 22.271], [6.019, 1.577, 17.984], [4.264, 4.329, 23.8], [8.089, 4.711, 14.402], [7.764, 5.762, 22.272], [4.264, 0.511, 22.278], [8.023, 3.156, 19.671], [9.235, 1.371, 16.898], [10.44, 3.247, 18.676], [4.47, 0.582, 20.07], [9.479, 9.447, 18.537], [2.517, 9.89, 21.98], [9.516, 8.428, 23.368], [7.451, 0.585, 20.052], [4.264, 7.136, 23.744], [0.765, 1.887, 23.744], [6.012, 4.643, 21.978], [0.874, 0.553, 20.197], [7.765, 9.578, 23.797], [2.05, 8.754, 19.228], [0.894, 3.587, 12.454], [3.856, 5.768, 12.761], [6.94, 9.25, 17.236], [4.8, 0.707, 14.422], [5.128, 8.75, 15.189], [9.986, 4.354, 16.488], [6.696, 7.21, 13.691], [11.156, 6.268, 20.164], [2.169, 4.783, 14.925], [6.962, 2.227, 10.236], [2.579, 1.976, 11.42], [5.564, 6.247, 11.926], [6.598, 9.657, 13.507], [1.039, 2.589, 16.545], [4.19, 3.217, 13.851], [3.869, 10.277, 17.527], [5.102, 8.553, 12.151], [4.895, 5.03, 15.732], [10.424, 9.144, 15.724], [4.18, 6.017, 20.186], [6.265, 7.141, 16.06], [11.103, 6.55, 16.245], [7.528, 3.968, 17.221], [9.604, 1.348, 19.36], [5.183, 3.815, 19.024], [1.666, 5.672, 12.577]]}, "run_times": ["melt and quench of 2 cells with the learned potential PET-MAD, 64 runs (167 atoms): 2,068 to 5,262 s each on 4 vCPUs (AMD EPYC, Intel Xeon).", "r²SCAN relaxation in VASP, 128 runs (167 atoms): 1,281 to 13,931 s each on 16 vCPUs (AMD EPYC, Intel Xeon).", "HSE06 single point in VASP, 4 runs (167 atoms): 1,666 to 3,541 s each on 16 vCPUs (AMD EPYC, Intel Xeon)."]}